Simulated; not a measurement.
{"formula": "Sr3GaN3", "space_group": "P6_3/m", "property": "refractive index and optical absorption", "method": {"name": "r²SCAN by independent particles, moved to HSE06's gap, without excitons, local fields, phonons or spin–orbit coupling", "program": "dft", "known_error": "In our tests on 54 crystals with direct gaps over 1.2 eV, it missed the refractive index measured below the gap by 3% on average, while Abbe numbers were about a quarter too high, and absorption near the edge was often only half the measured."}, "notes": ["The onsets share the error of HSE06's gap. In our tests on 150 semiconductors to which it gave 1 to 4 eV, HSE06 missed the measured gap by 0.3 eV on average, and was up to about 1 eV too narrow in ionic ones."], "caution": "Some of these results are doubtful; see the notes after them.", "values": {"refractive_index_at_long_wavelengths": 2.42, "electronic_permittivity": 5.85, "refractive_index_at_589_nm": 2.72, "refractive_index_at_589_nm_by_polarisation": {"across c": 2.92, "along c": 2.29}, "birefringence_at_long_wavelengths": 0.427, "birefringence_at_589_nm": 0.624, "abbe_number": null, "onset_of_direct_absorption_at_1_per_μm_eV": 1.75, "onset_above_band_gap_eV": 0.32, "onset_of_direct_absorption_at_10_per_μm_eV": 2.69, "direct_absorption_at_589_nm_per_μm": 5.6, "efficiency_of_an_ideal_solar_cell_0.5_μm_thick_by_direct_absorption_percent": 21.7}, "structure": {"cell": {"a": 7.569, "c": 5.408}, "sites": [["Sr", "6h", 0.358, 0.072, 0.25], ["Ga", "2c", "1/3", "2/3", 0.25], ["N", "6h", 0.0956, 0.693, 0.25]], "relaxed_in": "r²SCAN", "starting_structure": "a measured one from the Crystallography Open Database"}, "ground_state": {"method": "r²SCAN", "program": "dft", "energy_above_hull_meV_per_atom": 0, "magnetic_order": "none"}, "notes_on_the_results": {"notes": ["Every transition is moved up by 0.55 eV, which makes the least direct gap 1.53 eV, as in HSE06. The band gap in HSE06 is 1.42 eV, and without phonons nothing is absorbed between the two.", "The transition across r²SCAN's least direct gap, at Γ, is forbidden or nearly so: its Kane energy 2|p|²/m is under 0.01 eV. The first transition at that point whose mean Kane energy is 1 eV or more lies 0.21 eV higher.", "Some polarisation reaches 1 per μm at 1.74 eV, and at 2.25 eV all of them do, a spread of 0.50 eV. By axis, it is first reached at 1.74 eV across c and 2.25 eV along c.", "Up to 9 eV, the mean ε₂, smoothed, has peaks of 8.3 at 3.8 eV, 3.9 at 5.3 eV and 5.3 at 7.3 eV.", "Light of 589 nm lies above the direct gap, so the index there is the real part of a complex one, which we haven't tested and which can change fast with the wavelength. The mean index rises by 0.0233 from 656 to 486 nm, for an Abbe number of 73.9, which doesn't count, since the crystal absorbs at or near those wavelengths.", "Sunlight (AM1.5G) offers 31.8 mA/cm² above the band gap of 1.42 eV, of which a film 500 nm thick on a mirror, with no reflection at its front, absorbs 21.1. With only the radiative loss of a perfect absorber with that gap, a film's efficiency would be 21.7%.", "The remaining notes are on the crystal's structure and ground state.", "At its size, the gap in r²SCAN is typically 20 to 40% too narrow, by our tests, and can be under half the real one."]}, "run_times": {"this_property": ["HSE06 single point with band energies (14 atoms, 80 k-points, bands at 1 k-point): 47 s on 16 vCPUs (AMD EPYC).", "r²SCAN single point with independent-particle optics, 2 runs (14 atoms, 175 k-points): 25 s (1 k-point for the optics, 50 empty bands) and 10 min (83 empty bands) on 4 vCPUs (Intel Xeon).", "Together these used 56 vCPU-minutes."]}}